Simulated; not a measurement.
{"formula": "ScIn2NpO8", "space_group": "Cmmm", "property": "orbital make-up of the electronic states", "method": {"name": "r²SCAN, with Löwdin's projections of the states", "program": "our DFT code", "known_error": "In our tests on 61 crystals, our DFT code and VASP agreed within 0.05 eV on a centre and 1 point on a share nine times in ten, but another choice of orbitals often changes a share by 10 to 60% of itself, and typically moves a centre by 0.1 eV, or by 0.3 for an early metal's d and 0.7 for a metal's p."}, "notes": ["Our DFT code projects the states on free atoms' orbitals, made orthogonal by Löwdin's method, and our own script averages over energy, so counts and shares are approximate.", "A shell's centre is the mean energy of the middle 80% of its filled states, over all its element's atoms, and its marks are the means around their 10% and 90% points. Its count includes its share of the bonds, so a formally empty shell has one too.", "What a shell has below the lowest energy that is counted, as in the 2s bands of N, O and F, is left out, so its count can be short.", "Energies are from the valence-band top, and states are counted down to −12 eV, or −17 for In 5s. A shell may have gaps between its marks, so its centre is a mean and needn't be a level. Weight in a distant band can pull a mark far out, and the centre too.", "In reality the 5f states of Np are much changed by spin–orbit coupling and by correlation, which are left out, so their figures are only a rough guide.", "The shares of the highest filled and the lowest empty state are means over any states that are degenerate with them. Those within 0.3 eV can differ, since a flatter band nearby can outweigh that state.", "The rest of the states lies in shells that aren't named, such as most elements' outer s, or in no orbital, as between the atoms. Most metals' empty p shells aren't projected on, so their neighbours' counts and shares take in part of that weight.", "The d shells of Sc and Np are wide enough to take in part of the neighbours' states, so their weight in the filled states can be too high.", "These states are calculated without spin–orbit coupling, which would split In 5p.", "The remaining notes are on the crystal's structure and ground state.", "Where empty 5f levels set the gap, that in r²SCAN can be far narrower than a hybrid functional's, and we haven't tested it against measurement.", "With spin–orbit coupling a gap in r²SCAN is usually too narrow, so it needn't be nearer the real one than the gap without."], "values": {"filled_shells": {"Sc 3d": {"electrons_per_atom": 1.1, "centre_eV": -2.48, "lower_mark_eV": -4.5, "upper_mark_eV": -0.8}, "In 5s": {"electrons_per_atom": 0.5, "centre_eV": -4.83, "lower_mark_eV": -7.9, "upper_mark_eV": -2.4}, "In 5p": {"electrons_per_atom": 0.7, "centre_eV": -3.22, "lower_mark_eV": -4.8, "upper_mark_eV": -1.2}, "Np 6d": {"electrons_per_atom": 1.7, "centre_eV": -3.93, "lower_mark_eV": -5.3, "upper_mark_eV": -2.5}, "Np 5f": {"electrons_per_atom": 3.5, "centre_eV": -2.56, "lower_mark_eV": -4.0, "upper_mark_eV": -1.0}, "O 2p": {"electrons_per_atom": 4.7, "centre_eV": -2.37, "lower_mark_eV": -4.6, "upper_mark_eV": -0.6}}, "shares_within_0.3_eV_of_the_valence_band_top_percent": {"O 2p": 93, "Np 5f": 2, "Sc 3d": 1, "the rest": 4}, "shares_within_0.3_eV_of_the_conduction_band_bottom_percent": {"Np 5f": 97, "O 2p": 2}, "shares_of_the_highest_filled_state_percent": {"O 2p": 91, "Np 5f": 4, "the rest": 5}, "shares_of_the_lowest_empty_state_percent": {"Np 5f": 98, "O 2p": 1}}, "structure": {"cell": {"a": 6.836, "b": 7.04, "c": 6.559}, "sites": [["Sc", "2a", 0, 0, 0], ["In", "4l", 0, 0.5, 0.2394], ["Np", "2d", 0, 0, 0.5], ["O", "4g", 0.2968, 0, 0], ["O", "4h", 0.3004, 0, 0.5], ["O", "8n", 0, 0.1821, 0.2669]], "relaxed_in": "r²SCAN", "starting_structure": "a calculated one from the Alexandria database"}, "ground_state": {"method": "r²SCAN", "program": "our DFT code", "energy_above_hull_meV_per_atom": 70, "magnetic_order": "none"}, "run_times": {"this_property": ["Our DFT code, r²SCAN single point with density of states (12 atoms, 180 k-points, 1,296-point k-mesh for the density of states): 25 s on 16 vCPUs (Intel Xeon)."]}}